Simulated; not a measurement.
{"formula": "Sc3N2", "space_group": "P-3m1", "property": "plasma frequency and Fermi velocity", "method": {"name": "r²SCAN", "program": "The DFT code and BoltzTraP2 26.3.1", "known_error": "In our tests on 28 metals, its plasma frequencies missed the measured ones by 13% in the median and were mostly too high, most of all in the magnets Fe and FeSn, at 1.7 and 2.6 times the measured."}, "notes": ["BoltzTraP2 interpolated the bands from 303 irreducible k-points. The sums over the Fermi surface are at 300 K, without spin–orbit coupling. The plasma frequency is Drude's, unscreened. All electrons are taken to have one mean free path λ, which isn't calculated. Correlations that make electrons heavier are left out."], "structure": {"cell": {"a": 3.211, "c": 7.921}, "sites": [["Sc", "1a", 0, 0, 0], ["Sc", "2d", "1/3", "2/3", 0.3133], ["N", "2d", "1/3", "2/3", 0.8304]], "relaxed_in": "r²SCAN", "starting_structure": "a calculated one from the Alexandria database"}, "values": {"plasma_frequency_eV": 3.28, "rms_fermi_velocity_1e5_m_per_s": 4.23, "resistivity_times_mean_free_path_1e-16_ohm_m2": 19.8, "lowest_plasma_frequency_eV": 1.56, "highest_plasma_frequency_eV": 3.86, "resistivity_times_mean_free_path_along_best_axis_1e-16_ohm_m2": 14.3, "resistivity_times_mean_free_path_along_worst_axis_1e-16_ohm_m2": 83.6}, "ground_state": {"method": "r²SCAN", "program": "dft", "energy_above_hull_meV_per_atom": 13, "magnetic_order": "none"}, "notes_on_the_results": {"notes": ["The plasma frequency is 3.86 eV in the ab plane and 1.56 along c, with a root mean square of 3.28.", "The resistivity times λ is 14.3 × 10⁻¹⁶ Ω m² in the ab plane and 83.6 along c, with a harmonic mean of 19.8."]}, "run_times": {"this_property": ["r²SCAN single point with band energies, 3 runs (5 atoms, 576 k-points): from 7 s (bands at 119 k-points) to 17 s (bands at 303 k-points) on 4 vCPUs, summing to 34 s.", "BoltzTraP2, band interpolation and Boltzmann transport, 2 runs (5 atoms, 2 bands): 3 s (119 irreducible k-points) and 4 s (303 irreducible k-points) on 4 vCPUs (AMD EPYC).", "Together these used 2.7 vCPU-minutes."]}}